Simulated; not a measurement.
{"formula": "Pt2Ge", "space_group": "I4/mmm", "property": "phonon-limited electrical resistivity", "method": {"name": "Harmonic phonons and their coupling to the electrons by linear response in r²SCAN, without spin–orbit coupling, and then the Boltzmann equation, whose result our own script scales to the converged plasma energy", "program": "dft", "known_error": "In our tests it gave 0.35 to 1.6 times the measured resistivities of 37 compounds, and typically 0.85 times."}, "notes": ["The mesh of phonons stands for a supercell 12 Å wide. The electrons' smearing of 0.4 eV, with which the phonons were calculated, can hide a weak charge-density wave. For the sums over the Fermi surface, the phonons and their coupling were interpolated onto a much denser mesh.", "The resistivity that is given without an axis is the inverse of the conductivity's mean over directions, the mean free path is a mean too, and the plasma energy a root mean square.", "Spin–orbit coupling is left out, which may matter with Pt.", "In our tests on 20 superconductors, λ in r²SCAN was typically 1.5 times the value inferred from experiment."], "caution": "Some of these results are doubtful; see the notes after them.", "values": {"resistivity_300K_microohm_cm": 5.9, "resistivity_by_axis_300K_microohm_cm": {"a": 6.9, "c": 4.5}, "resistivity_rise_300K_percent_per_K": 0.35, "resistivity_77K_microohm_cm": 1.2, "resistivity_of_8nm_wire_along_best_of_three_axes_300K_microohm_cm": 13, "current_weighted_mean_free_path_300K_nm": 24, "drude_lifetime_300K_fs": 16, "electronic_thermal_conductivity_by_wiedemann_franz_300K_W_per_m_K": 120, "plasma_energy_eV": 7.2, "plasma_energy_by_axis_eV": {"a": 6.0, "c": 9.1}, "root_mean_square_fermi_speed_1e6_m_per_s": 1.12, "states_of_both_spins_at_fermi_level_per_eV_per_atom": 0.26, "electron_phonon_coupling_lambda": 0.27, "transport_electron_phonon_coupling": 0.29, "phonon_energy_below_which_half_of_the_transport_coupling_lies_meV": 8.4, "phonon_energy_below_which_half_of_the_resistivity_at_77K_lies_meV": 7.3}, "structure": {"cell": {"a": 3.971, "c": 6.32}, "sites": [["Pt", "4d", 0, 0.5, 0.25], ["Ge", "2a", 0, 0, 0]], "relaxed_in": "r²SCAN", "starting_structure": "a calculated one from the Alexandria database"}, "ground_state": {"method": "r²SCAN", "program": "dft", "energy_above_hull_meV_per_atom": 0, "magnetic_order": "none"}, "notes_on_the_results": {"notes": ["In μΩ cm, the resistivity is 1207 times the transport coupling, λ_tr, over the square of the plasma energy in eV, times 0.98 for how fully 300 K excites the phonons, and times 0.89 for the rest: the current favours the states that scatter least, and the bands change within kT of the Fermi level. The rise with temperature and the value at 77 K are by Ziman's formula, which at 77 K lay 10 to 80% above the full Boltzmann equation in our tests.", "The wire is a square one along c, the best of three directions at right angles, whose walls scatter every electron diffusely. Wires in other directions may differ: in our two tests on cubic metals, they gave up to 7% more in NiAl, and about twice as much in ReO₃.", "The mean free path isn't scaled to the converged plasma energy, and its convergence with the mesh for the Fermi surface wasn't checked. With an eighth of the points on the mesh for the Fermi surface, the resistivity comes out 2% higher, and changes by up to 4% along single directions, and the wire's differs by 7%. The full mesh's density of states is within 3% of the converged one. The phonons' own mesh wasn't refined. The phonons were calculated directly at none of the wavevectors that would double the primitive cell, so an instability there could be missed."]}, "run_times": {"this_property": ["r²SCAN single point (3 atoms, 200 k-points): 3 s on 4 vCPUs (Intel Xeon 6975P-C).", "r²SCAN relaxation, 2 runs (3 atoms, 4 steps): 10 s (800 k-points) and 22 s (17×17×17 k-mesh) on 4 vCPUs.", "r²SCAN DFPT electron–phonon coupling with its ground state, Boltzmann resistivity and Eliashberg equations (3 atoms, 9×9×9 k-mesh, 3×3×3 q-mesh, 24×24×24 fine k- and q-mesh): 9.1 min on 16 vCPUs (AMD EPYC).", "Together these used 2.5 vCPU-hours."]}}